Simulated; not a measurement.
{"formula": "BaSrMgTeO6", "space_group": "F-43m", "property": "quasiparticle band gap", "method": {"name": "G₀W₀ from r²SCAN, without phonons or spin–orbit coupling, but for the values that name the coupling", "program": "dft", "known_error": "In our tests on 25 oxides such as SnO₂, CaO and LaAlO₃, G₀W₀ from r²SCAN missed 12 measured band gaps by 0.4 eV on average, either way, and lay 0.3 above 13 edges of absorption."}, "notes": ["For the gap with spin–orbit coupling, each band edge is moved as the coupling moves it in r²SCAN.", "Excitons absorb light below this gap: by some tens of meV in a covalent semiconductor, by up to several tenths of an eV in an oxide, and by 1 to 4 eV where molecular ions or separate groups, such as NO₂⁻ or VO₄³⁻, hold them.", "The DFT code gives the quasiparticle levels, and our own scripts extrapolate them in plane waves and k-points and interpolate them onto a denser mesh of k-points.", "Coordinates of k are in the reciprocal axes of the conventional cell."], "caution": "Some of these results are doubtful; see the notes after them.", "structure": {"cell": {"a": 8.035}, "sites": [["Ba", "4a", 0, 0, 0], ["Sr", "4b", 0.5, 0.5, 0.5], ["Mg", "4c", 0.25, 0.25, 0.25], ["Te", "4d", 0.75, 0.75, 0.75], ["O", "24g", 0.5102, 0.25, 0.25]], "relaxed_in": "r²SCAN", "starting_structure": "a calculated one from the Materials Project"}, "values": {"band_gap_eV": 5.09, "gap_type": "direct, or nearly so", "valence_top_at": "Γ", "conduction_bottom_at": "Γ", "least_direct_gap_eV": 5.09, "numerical_error_eV": 0.06, "quasiparticle_weight_at_valence_top": 0.78, "quasiparticle_weight_at_conduction_bottom": 0.84, "gap_between_the_same_states_in_r²SCAN_eV": 3.14, "gap_between_the_same_states_with_bare_exchange_eV": 12.8, "band_gap_with_spin_orbit_eV": 5.09, "least_direct_gap_with_spin_orbit_eV": 5.09}, "ground_state": {"method": "r²SCAN", "program": "dft", "energy_above_hull_meV_per_atom": 11, "band_gap_eV": 3.14, "band_gap_with_spin_orbit_eV": 3.14, "magnetic_order": "none"}, "notes_on_the_results": {"notes": ["Other k-points, in another valley or along a flat band, lie so near an edge in energy that whether the gap is direct is too close to tell. Taken at face value, the valence band is 0.02 eV lower at a point near k = (0.33, 0, 0) than at Γ.", "On 64 k-points, with the screening and the empty bands cut off at 100 eV, G₀W₀'s gap is an unconverged 4.83 eV. Extrapolating the mesh, from 16 and 64 points, changes that by 0.00 eV. Extrapolating the basis, by runs with harder PAW files and cutoffs of up to 400 eV on a coarser mesh, and by a remainder that is fitted to higher cutoffs in small cells, changes it by +0.26 eV. The numerical error is about ±0.06 eV, mostly from the basis.", "Spin–orbit coupling changes r²SCAN's gap by under 0.02 eV."]}, "run_times": {"this_property": ["G₀W₀@r²SCAN quasiparticle energies with their ground state, 5 runs (10 atoms): from 7 s (4 k-points, 336 bands, 100 eV screening cutoff) to 46 s (4 k-points, 1,276 bands, 260 eV screening cutoff) on 4 vCPUs (Intel Xeon), summing to 2.1 min.", "G₀W₀@r²SCAN quasiparticle energies with their ground state (10 atoms, 4 k-points, 2,397 bands, 400 eV screening cutoff): 38 s on 16 vCPUs (Intel Xeon).", "r²SCAN single point with band energies (10 atoms, 4×4×4 k-mesh, bands at 3 k-points): 6 s on 4 vCPUs (Intel Xeon).", "r²SCAN+SOC single point with band energies (10 atoms, 4×4×4 k-mesh, with a search for the band edges over many further k-points): 7 s on 16 vCPUs (Intel Xeon).", "Together these used 21 vCPU-minutes."]}}